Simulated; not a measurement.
{"reaction": "MoO2Cl2(AsH3) → MoO2Cl2 + AsH3", "what": "Loss of AsH3 from (arsine)dichlorodioxomolybdenum as a neutral molecule, in the gas", "ligands": {"AsH3": "arsine"}, "about": "Each species is calculated as one uncharged molecule in vacuum, in its lowest form found, whatever its form in a real solid, liquid or vapour. Molecules are chosen to fill series, and some have never been made.", "series": ["Loss of L from MoO2Cl2L as a neutral molecule, in the gas"], "method": {"program": "Our DFT code, in Gaussian basis sets, with all electrons and scalar relativity (X2C).", "structures": "Shapes, conformers and spins were searched with the learned potential OrbMol-v2. The lowest few of each spin were then relaxed in PBE0-D3(BJ), which also gave the harmonic vibrations. That used x2c-TZVPPall on C and H, and the energies' basis on other atoms.", "energies": "Single points on those structures, each with a search for lower electronic states, in x2c-TZVPPall (quadruple zeta from K on) with added diffuse functions, and with no counterpoise correction. Open shells are unrestricted, and so is a singlet where that lowers it. Each species has the spin that is lowest in ωB97M-V, which is the main method. ωB97M(2) is a double hybrid.", "CCSD(T)": "On restricted Hartree–Fock orbitals, in x2c-TZVPPall, plus MP2's change on going to x2c-QZVPPall with added diffuse functions. Hf to Hg instead have cc-pwCVTZ-PP and cc-pwCVQZ-PP, with core potentials. The valence is correlated, with any shells just under it, and the rest is frozen. It isn't extrapolated to a complete basis.", "ωB97M-V in PySCF": "A repeat in a second code, PySCF, on the same structures, in def2-TZVPPD, which has core potentials beyond Kr and otherwise no relativity.", "thermal_terms": "An ideal gas at 1 bar, of rigid rotors with PBE0-D3(BJ)'s unscaled harmonic vibrations. The entropy of modes under about 100 cm⁻¹ is damped by Grimme's formula. Only one conformer counts, so entropies and free energies of floppy molecules are rough. All the methods share these terms, and the spin–orbit shift.", "charges_and_bond_orders": "Intrinsic charges and spin populations come from our DFT code's own form of intrinsic atomic orbitals, and bond orders are Wiberg–Mayer indices in similar orbitals.", "spin_orbit_coupling": "Its shift is that of self-consistent two-component PBE0, in a triple-zeta basis with spin–orbit core potentials on heavy atoms. A light degenerate radical has its first-order lowering instead, and a free F, Cl or Br atom has its hydride's shift plus that lowering (an atom's from our DFT code's built-in PBE atom)."}, "check_against_measurements": "On 25 measured binding enthalpies of neutral ligands (mostly CO on transition metals, and amines and ethers on group 13), ωB97M-V is off by a mean of 13 kJ/mol (12%), and misses the marks that were set beforehand. Its changes between like molecules are 52% off, and 23 of the 27 clear ones have the right sign. The other methods' mean errors are PBE0-D3(BJ) 14% (a miss), r²SCAN-D4 17% (a miss), ωB97M(2) 27% (a miss), CCSD(T) 9.9% on 18. CCSD(T)'s leaves out 2 cases with a free Cu atom or opposed spins, withheld by a rule made after this check showed that such values can be far off.", "check_of_the_search": "Of 139 random reactions that were searched again, with 2.5 times the effort and other random starts, 0 of 263 species and 2 of 32 saddles came out over 4 kJ/mol lower. The largest fall in a barrier was 41 kJ/mol (13%). The reaction enthalpies moved by a mean of 0.1 kJ/mol (0.04%). That leaves out 1 whose repeat hadn't ended.", "products_less_reactants": {"enthalpy_at_298_K_kJ_per_mol": {"ωB97M-V": 7.8, "PBE0-D3(BJ)": 11.7, "r²SCAN-D4": 6.2, "ωB97M(2)": 12.9, "CCSD(T)": 10.5, "ωB97M-V in PySCF": 10.7}, "agreement": "The 6 values agree on its sign. They span 7 kJ/mol, or 87% of ωB97M-V's.", "its_parts_kJ_per_mol": {"ωB97M-V electronic energy": 13.6, "spin–orbit shift": 0.0, "PBE0-D3(BJ) zero-point energy": -4.4, "heating to 298 K": -1.4}, "PBE0-D3(BJ)_entropy_at_298_K_J_per_mol_K": 126, "ωB97M-V_Gibbs_energy_at_1_bar_kJ_per_mol": {"298 K": -30, "500 K": -58, "700 K": -86}, "D3(BJ)_dispersion's_part_of_PBE0's_value_kJ_per_mol": 12.8}, "the_broken_bond_in_PBE0-D3(BJ)": {"ligand": "AsH3", "distances_Å": {"Mo–As": 3.167}, "bond_order": 0.16, "relaxed_force_constant_N_per_m": 7, "ligand's_intrinsic_charge_e": 0.08, "ligand's_Bader_charge_e": 0.08, "electronic_energy_to_part_the_unrelaxed_fragments_kJ_per_mol": 33, "their_relaxation_afterwards_kJ_per_mol": {"the rest": -14, "the ligand": -2}}, "ceilings_on_the_rate": {"method": "A rough ceiling, as no path was searched: the equilibrium constant, times the rate at which the two products would rejoin if every collision of hard spheres 5 Å across did so, and at most kT/h. A barrier to rejoining, a change of spin or the need to line up makes the real rate lower, perhaps by powers of ten. It's the forward rate alone, in the high-pressure limit, so a small molecule at a reactor's pressure can be far slower, and a surface far faster. The rates aren't checked against measurements, and an error of 10 kJ/mol changes one 8-fold at 300 °C. The methods share their entropies, whose error can be tenfold too, and isn't in the spread.", "200 °C": "In every method it's at the cap that kT/h sets, 10^13.0 per s, so the energies don't limit it.", "300 °C": "In every method it's at the cap that kT/h sets, 10^13.1 per s, so the energies don't limit it.", "400 °C": "In every method it's at the cap that kT/h sets, 10^13.1 per s, so the energies don't limit it."}, "species": [{"species": "MoO2Cl2(AsH3)", "name": "(arsine)dichlorodioxomolybdenum", "formula": "H3AsCl2MoO2", "spin": "singlet", "starts_relaxed": {"by the learned potential": 32, "by DFT, until clearly higher": 4}, "in_PBE0-D3(BJ)": {"bonds_to_the_centre": [{"ligand": "O", "count": 2, "distances_Å": {"Mo–O": 1.66}, "bond_order": 1.9, "relaxed_force_constant_N_per_m": 858, "ligand's_intrinsic_charge_e": -0.44}, {"ligand": "Cl", "count": 2, "distances_Å": {"Mo–Cl": 2.273}, "bond_order": 0.79, "relaxed_force_constant_N_per_m": 221, "ligand's_intrinsic_charge_e": -0.36}, {"ligand": "AsH3", "count": 1, "distances_Å": {"Mo–As": 3.167}, "bond_order": 0.16, "relaxed_force_constant_N_per_m": 7, "ligand's_intrinsic_charge_e": 0.08}], "angles_degrees": {"As–Mo–Cl": [77], "As–Mo–O": [79, 176], "Cl–Mo–Cl": [121], "Cl–Mo–O": [102, 112], "O–Mo–O": [105]}, "centre's_charge_e": {"intrinsic": 1.54, "Bader": 2.47}, "dipole_moment_D": 3.02, "highest_filled_level_eV": -8.28, "orbital_gap_eV": 4.94, "zero_point_energy_kJ_per_mol": 86.3, "entropy_at_298_K_J_per_mol_K": 434, "strongest_harmonic_infrared_bands_[cm⁻¹,km/mol]": [[440, 118], [901, 133], [1026, 210], [1064, 126], [2234, 99]], "atoms_Å": "Mo 0.000 0.000 0.000; O 1.602 0.096 -0.426; O -0.100 0.755 1.478; Cl -0.990 1.205 -1.654; Cl -0.304 -2.247 0.157; As -3.090 -0.284 0.631; H -3.992 -0.991 -0.351; H -3.992 0.913 0.809; H -3.598 -1.030 1.841"}}, {"species": "MoO2Cl2", "name": "dichlorodioxomolybdenum", "formula": "Cl2MoO2", "spin": "singlet", "starts_relaxed": {"by the learned potential": 16, "by DFT, until clearly higher": 3}, "in_PBE0-D3(BJ)": {"bonds_to_the_centre": [{"ligand": "O", "count": 2, "distances_Å": {"Mo–O": 1.66}, "bond_order": 1.88, "relaxed_force_constant_N_per_m": 878, "ligand's_intrinsic_charge_e": -0.46}, {"ligand": "Cl", "count": 2, "distances_Å": {"Mo–Cl": 2.246}, "bond_order": 0.85, "relaxed_force_constant_N_per_m": 282, "ligand's_intrinsic_charge_e": -0.33}], "angles_degrees": {"Cl–Mo–Cl": [111], "Cl–Mo–O": [110], "O–Mo–O": [107]}, "centre's_charge_e": {"intrinsic": 1.57, "Bader": 2.49}, "dipole_moment_D": 1.17, "highest_filled_level_eV": -9.98, "orbital_gap_eV": 6.18, "zero_point_energy_kJ_per_mol": 24.6, "entropy_at_298_K_J_per_mol_K": 338, "strongest_harmonic_infrared_bands_[cm⁻¹,km/mol]": [[243, 3], [447, 30], [462, 118], [1036, 182], [1073, 121]], "atoms_Å": "Mo 0.000 0.000 0.000; O -0.266 -1.165 -1.152; O -1.480 0.655 0.369; Cl 0.886 -0.942 1.836; Cl 1.343 1.594 -0.836"}}, {"species": "AsH3", "name": "arsine", "formula": "H3As", "smiles": "[AsH3]", "spin": "singlet"}], "run_times": ["search over shapes, conformers and spins, with the learned potential OrbMol-v2, 3 runs (4 to 9 atoms): 15 to 55 s each on 4 vCPUs (AMD EPYC).", "PBE0-D3(BJ) relaxations and vibrations, in our DFT code (9 atoms): 503 s on 8 vCPUs (AMD EPYC).", "single points in four functionals, with PBE0's charges and bond orders, in our DFT code (9 atoms): 108 s on 8 vCPUs (Intel Xeon).", "PBE0-D3(BJ) relaxations and vibrations, in our DFT code, 2 runs (4 to 5 atoms): 25 to 180 s each on 4 vCPUs (AMD EPYC).", "single points in four functionals, with PBE0's charges and bond orders, in our DFT code, 2 runs (4 to 5 atoms): 11 to 33 s each on 4 vCPUs (AMD EPYC).", "PBE0 single points without and with spin–orbit coupling, in our DFT code, 3 runs (4 to 9 atoms): 3 to 15 s each on 4 vCPUs (AMD EPYC).", "CCSD(T) in a triple-zeta basis, and MP2 in a quadruple-zeta one, in our DFT code (9 atoms): 100 s on 16 vCPUs (AMD EPYC).", "CCSD(T) in a triple-zeta basis, and MP2 in a quadruple-zeta one, in our DFT code (5 atoms): 23 s on 8 vCPUs (AMD EPYC).", "CCSD(T) in a triple-zeta basis, and MP2 in a quadruple-zeta one, in our DFT code (4 atoms): 5 s on 4 vCPUs (AMD EPYC).", "PBE0-D3(BJ) single points of the two unrelaxed fragments, in our DFT code (5 atoms): 7 s on 4 vCPUs (AMD EPYC)."]}